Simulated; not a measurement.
{"formula": "BaSc2Bi2S", "space_group": "P4/mmm", "property": "surface energy and work function", "of": {"face": "(0 0 1)", "termination": "half a plane of Ba, with Bi at 1.68 Å beneath it as cut"}, "method": {"name": "r²SCAN+rVV10 on a slab", "program": "dft", "known_error": "In our r²SCAN tests, work functions were 0.2 eV too low on average and up to 0.7 (37 faces of 16 crystals), and five elements' mean surface energies within 21% of measurement; compounds' are untested."}, "notes": ["The surface stress is rough: in our test on one face of a metal, it went from 0.8 to 1.9 N/m with the mesh and the thickness.", "The cut leaves half of one plane on each side, and a face that ends in a whole plane can have very different values.", "The cut breaks 16.6 Ba–Bi (3.85 Å), 4.2 Ba–S (3.59 Å) and 4.2 Bi–Bi (3.35 Å) bonds per nm², for the two new faces together.", "The slab is bare and stoichiometric. A learned potential (PET-OMat) chose its cut and starting positions, from which r²SCAN+rVV10 relaxed it. A reconstruction may have been missed, and no other thickness was tried.", "The values leave out spin–orbit coupling."], "values": {"surface_energy_J_per_m2": 0.52, "work_function_eV": 2.45, "tensile_surface_stress_averaged_over_directions_N_per_m": 0.0, "outer_atoms_move_out_from_slab_middle_A": {"Ba": -0.57}}, "structure": {"cell": {"a": 4.905, "c": 7.188}, "sites": [["Ba", "1a", 0, 0, 0], ["Sc", "2e", 0, 0.5, 0.5], ["Bi", "2h", 0.5, 0.5, 0.233], ["S", "1b", 0, 0, 0.5]], "relaxed_in": "r²SCAN+rVV10", "starting_structure": "a calculated one from the Alexandria database", "slab": {"atoms": 24, "thickness_A": 14.4, "surface_cell": {"a": 4.91, "b": 9.81, "gamma": 90.0}}}, "ground_state": {"method": "r²SCAN+rVV10", "program": "dft", "energy_above_hull_meV_per_atom": 11, "magnetic_order": "none"}, "run_times": {"this_property": ["The learned potential PET-OMat, first guess at the structure, which DFT may not use (6 atoms): 5 s on 4 vCPUs (AMD EPYC).", "The learned potential PET-OMat, screening and relaxations of candidate slabs, 3 runs (at most 112 atoms): from 59 s (1 face) to 2.7 min (12 faces) on 16 vCPUs (AMD EPYC), summing to 4.8 min.", "r²SCAN+rVV10 relaxation in a fixed cell, 5 runs (cell with vacuum): from 23 s (36 atoms, 24 k-points, 5 steps) to 3.3 min (48 atoms, 24 k-points, 7 steps) on 16 vCPUs, summing to 8.4 min.", "r²SCAN+rVV10 single point, 9 runs: from 8 s (6 atoms, 1,344 k-points) to 2.0 min (36 atoms, 48 k-points, cell with vacuum) on 16 vCPUs, summing to 8.1 min.", "Together these used 5.7 vCPU-hours.", "These runs were for 5 cuts of its faces together."]}}